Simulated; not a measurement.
{"formula": "Gd3YO6", "space_group": "R-3", "property": "orbital make-up of the electronic states", "method": {"name": "r²SCAN, with Löwdin's projections of the states", "program": "our DFT code", "known_error": "In our tests on 61 crystals, our DFT code and VASP agreed within 0.05 eV on a centre and 1 point on a share nine times in ten, but another choice of orbitals often changes a share by 10 to 60% of itself, and typically moves a centre by 0.1 eV, or by 0.3 for an early metal's d and 0.7 for a metal's p."}, "notes": ["Our DFT code projects the states on free atoms' orbitals, made orthogonal by Löwdin's method, and our own script averages over energy, so counts and shares are approximate.", "A shell's centre is the mean energy of the middle 80% of its filled states, over all its element's atoms, and its marks are the means around their 10% and 90% points. Its count includes its share of the bonds, so a formally empty shell has one too.", "What a shell has below the lowest energy that is counted, as in the 2s bands of N, O and F, is left out, so its count can be short.", "r²SCAN puts Gd's filled 4f states about 3 eV too high, and its empty ones too low.", "Energies are from the valence-band top, and states are counted down to −12 eV. A shell may have gaps between its marks, so its centre is a mean and needn't be a level. Weight in a distant band can pull a mark far out, and the centre too.", "The shares of the highest filled and the lowest empty state are means over any states that are degenerate with them. Those within 0.3 eV can differ, since a flatter band nearby can outweigh that state.", "The d shells of Gd and Y are wide enough to take in part of the neighbours' states, so their weight in the filled states can be too high.", "These states are calculated without spin–orbit coupling, which would split Gd 4f.", "The remaining notes are on the crystal's structure and ground state.", "The gap in r²SCAN is typically 20 to 30% too narrow, by our tests.", "r²SCAN can choose the wrong magnetic order, or give one to a crystal that really has none."], "caution": "Some of these results are doubtful; see the notes after them.", "values": {"filled_shells": {"Gd 5d": {"electrons_per_atom": 1.2, "centre_eV": -1.89, "lower_mark_eV": -2.7, "upper_mark_eV": -0.8}, "Gd 4f": {"electrons_per_atom": 7.1, "centre_eV": -1.89, "lower_mark_eV": -2.3, "upper_mark_eV": -1.1}, "Y 4d": {"electrons_per_atom": 1.2, "centre_eV": -1.97, "lower_mark_eV": -2.8, "upper_mark_eV": -0.9}, "O 2p": {"electrons_per_atom": 4.9, "centre_eV": -1.4, "lower_mark_eV": -2.6, "upper_mark_eV": -0.3}}, "shares_within_0.3_eV_of_the_valence_band_top_percent": {"O 2p": 85, "Gd 4f": 9, "Gd 5d": 2, "the rest": 3}, "shares_within_0.3_eV_of_the_conduction_band_bottom_percent": {"Gd 4f": 33, "Y 4d": 6, "Gd 5d": 4, "O 2p": 3, "the rest": 52}, "shares_of_the_highest_filled_state_percent": {"O 2p": 87, "Gd 4f": 8, "Gd 5d": 2, "the rest": 3}, "shares_of_the_lowest_empty_state_percent": {"Gd 4f": 22, "Y 4d": 7, "Gd 5d": 4, "O 2p": 2, "the rest": 66}}, "structure": {"cell": {"a": 9.727, "c": 11.405}, "sites": [["Gd", "18f", 0.0386, 0.2658, 0.2096], ["Y", "3a", 0, 0, 0], ["Y", "3b", 0, 0, 0.5], ["O", "18f", 0.0279, 0.1868, 0.8719], ["O", "18f", 0.0269, 0.2168, 0.4036]], "relaxed_in": "r²SCAN", "starting_structure": "a calculated one from the Materials Project"}, "ground_state": {"method": "r²SCAN", "program": "our DFT code", "energy_above_hull_meV_per_atom": 15, "magnetic_order": "antiferromagnetic"}, "notes_on_the_results": {"notes": ["The rest of the states lies in shells that aren't named, such as most elements' outer s, or in no orbital, as between the atoms. At the conduction-band bottom it is so large that the named shells are a poor description. Most metals' empty p shells aren't projected on, so their neighbours' counts and shares take in part of that weight."]}, "run_times": {"this_property": ["Our DFT code, r²SCAN single point with density of states (20 atoms, 4×4×4 k-mesh, 8×8×8 k-mesh for the density of states, spin-polarised): 1.7 min on 16 vCPUs (AMD EPYC)."]}}